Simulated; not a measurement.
{"formula": "LaIn", "space_group": "Pm-3m", "property": "surface energy and work function", "of": {"face": "(1 1 1)", "terminations": ["La, with In at 1.14 Å beneath it as cut", "In, with La at 1.14 Å beneath it as cut"]}, "method": {"name": "r²SCAN on a slab", "program": "dft", "known_error": "In our r²SCAN tests, work functions were 0.2 eV too low on average and up to 0.7 (37 faces of 16 crystals), and five elements' mean surface energies within 21% of measurement; compounds' are untested."}, "notes": ["The surface stress is rough: in our test on one face of a metal, it went from 0.8 to 1.9 N/m with the mesh and the thickness.", "The cut breaks 22.1 La–In (3.43 Å) and 11.1 La–La (3.96 Å) bonds per nm², for the two new faces together.", "The slab's two sides differ, so its energy and stress are their means, and any pair of numbers is in the order of the terminations.", "The slab is bare and stoichiometric. A learned potential (PET-OMat) chose its cut and starting positions, from which r²SCAN relaxed it, with its middle held. A reconstruction may have been missed, and no other thickness was tried.", "The remaining notes are on the crystal's structure and ground state.", "A real form can lie above another if it is made at high pressure or temperature. DFT can also misrank two forms, as r²SCAN puts rutile above anatase, and hcp Co above bcc."], "caution": "The crystal's structure or ground state is in some doubt; see the notes after the results.", "structure": {"cell": {"a": 3.956}, "sites": [["La", "1a", 0, 0, 0], ["In", "1b", 0.5, 0.5, 0.5]], "relaxed_in": "r²SCAN", "starting_structure": "a calculated one from the Materials Project", "slab": {"atoms": 14, "thickness_A": 16.0, "surface_cell": {"a": 5.6, "b": 5.6, "gamma": 60.0}}}, "values": {"mean_surface_energy_J_per_m2": 0.95, "work_function_eV": [2.5, 3.98], "mean_tensile_surface_stress_averaged_over_directions_N_per_m": 0.9, "outer_atoms_move_out_from_slab_middle_A": [{"La": -0.24}, {"In": -0.3}]}, "ground_state": {"method": "r²SCAN", "program": "dft", "energy_above_hull_meV_per_atom": 19, "magnetic_order": "none"}, "notes_on_the_results": {"notes": ["Another cut of this face gives 0.91 J/m².", "The remaining notes are on the crystal's structure and ground state.", "The crystal lies 19 meV per atom above another structure of this formula, one from our own calculations in space group I4/mmm."]}, "run_times": {"this_property": ["The learned potential PET-OMat, first guess at the structure, which DFT may not use (2 atoms): 8 s on 4 vCPUs (AMD EPYC).", "The learned potential PET-OMat, screening and relaxations of candidate slabs, 3 runs (at most 112 atoms): from 22 s (1 face) to 1.8 min (8 faces) on 16 vCPUs (AMD EPYC), summing to 2.6 min.", "r²SCAN relaxation in a fixed cell, 5 runs (cell with vacuum): from 13 s (12 atoms, 70 k-points, 3 steps) to 41 s (28 atoms, 28 k-points, 4 steps) on 16 vCPUs (AMD EPYC), summing to 2.0 min.", "r²SCAN single point, 3 runs (cell with vacuum): from 19 s (12 atoms, 140 k-points) to 49 s (28 atoms, 60 k-points) on 16 vCPUs (AMD EPYC), summing to 93 s.", "r²SCAN single point, 7 runs: from 12 s (2 atoms, 3,332 k-points) to 81 s (4 atoms, 1,740 k-points) on 4 vCPUs (AMD EPYC), summing to 4.0 min.", "Together these used 1.9 vCPU-hours.", "These runs were for 5 cuts of its faces together."]}}